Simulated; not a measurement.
{"formula": "BaSrMgAsP", "space_group": "Cmc2_1", "property": "relaxed structure and formation energy", "method": {"name": "r²SCAN+rVV10", "program": "dft"}, "notes": ["A learned potential took the relaxation's first steps, and DFT finished it. No distortion of lower symmetry was looked for, except any that an order of spins or orbitals brings, so the crystal may be unstable against one.", "The hull is built from a list of measured and predicted phases of these elements, in the same method. Most of those were relaxed by a learned potential and then loosely by DFT, which in a few left the potential's cell as it was.", "Our list of phases has no other structure of this formula, so none was compared.", "The gap in r²SCAN+rVV10 is typically 20 to 30% too narrow, by our tests."], "structure": {"cell": {"a": 4.392, "b": 16.249, "c": 8.208}, "sites": [["Ba", "4a", 0, 0.0529, 0], ["Sr", "4a", 0, 0.2043, 0.3456], ["Mg", "4a", 0, 0.4018, 0.1406], ["As", "4a", 0, 0.4423, 0.8102], ["P", "4a", 0, 0.1774, 0.708]], "relaxed_in": "r²SCAN+rVV10", "before_relaxation": {"source": "a calculated one from the Open Quantum Materials Database", "space_group": "Cmc2_1", "cell": {"a": 4.426, "b": 16.476, "c": 8.242}, "sites": [["Ba", "4a", 0, 0.05, 0], ["Sr", "4a", 0, 0.2059, 0.3499], ["Mg", "4a", 0, 0.4016, 0.1432], ["As", "4a", 0, 0.4396, 0.8096], ["P", "4a", 0, 0.1761, 0.7126]]}}, "values": {"formation_energy_eV_per_atom": -1.229, "energy_above_hull_meV_per_atom": 46, "cohesive_energy_eV_per_atom": 3.75, "band_gap_eV": 1.29, "gap_is_direct": false, "least_direct_gap_eV": 1.46, "density_g_per_cm3": 4.03, "volume_Å3_per_atom": 29.28, "magnetic_order": "none", "dimensions_of_bonding": 3, "is_polar": true, "nearest_neighbours_Å": {"Mg–P": 2.6, "Mg–As": 2.79, "Sr–P": 3.01, "Ba–P": 3.14}, "neighbours": {"Ba": "1 P at 3.14 Å and 4 As (2 at 3.24 and 2 at 3.36 Å) [distorted BaPAs₄ square pyramid; 1 more P at 4.11 Å]", "Sr": "3 P (1 at 3.01 and 2 at 3.13 Å) and 2 As at 3.25 Å [distorted SrP₃As₂ square pyramid]", "Mg": "2 P at 2.60 Å and 2 As at 2.79 and 2.89 Å [MgP₂As₂ tetrahedron, angles 105 to 115°]", "As": "2 Mg at 2.79 and 2.89 Å (132° apart), 4 Ba (2 at 3.24 and 2 at 3.36 Å) and 2 Sr at 3.25 Å", "P": "2 Mg at 2.60 Å (115° apart), 3 Sr (1 at 3.01 and 2 at 3.13 Å) and 1 Ba at 3.14 Å"}, "shortest_distances_of_other_pairs_Å": {"Ba–Mg": 3.49, "Sr–Mg": 3.62, "Ba–Sr": 3.75}, "lowest_mixture_of_other_formulas": [{"formula": "BaSrMgAs2", "space_group": "Cmc2_1", "share_of_atoms": 0.5, "formation_energy_eV_per_atom": -1.301, "structure_is_by_analogy": true}, {"formula": "BaSrMgP2", "space_group": "Cmc2_1", "share_of_atoms": 0.5, "formation_energy_eV_per_atom": -1.249, "structure_is_from": "OQMD"}], "energy_above_that_mixture_meV_per_atom": 46}, "notes_on_the_results": {"notes": ["Through its 4 As and 1 P, Ba shares edges with 4 Ba, 2 Sr and 4 Mg, and corners with 4 Ba (Ba–As–Ba 143°), 7 Sr and 2 Mg. Through its 2 As and 3 P, Sr shares edges with 2 Ba, 2 Sr and 3 Mg, and corners with 7 Ba, 4 Sr (Sr–P–Sr 106°) and 4 Mg. Through its 2 As and 2 P, Mg shares edges with 4 Ba and 3 Sr, and corners with 2 Ba, 4 Sr and 4 Mg (Mg–P/As–Mg 115 to 132°).", "The formation energy is relative to bcc Ba, fcc Sr (ferromagnetic in r²SCAN+rVV10, unlike the real metal; the moments lower that metal by about 8 meV per Sr atom), hcp Mg, grey As and black P (measured enthalpies usually start from red P or else from white P, which lies higher).", "No moments survive from a start with parallel spins.", "The band gap is indirect, from Γ to the zone-boundary point k = (0, 1, 0). The least direct gap lies at the zone-boundary point k = (0, 1, 0). Here k is in the reciprocal axes of the conventional cell."], "on_the_method": {"known_error": "On compounds with a large volume per atom in our tests, it missed measured formation enthalpies by 0.06 eV per atom and volumes by 1.7% on average. Its competing phases and elements may have used any of our builds. Put on one zero, their energies agreed within 0.13 meV per atom in nine of ten, but about one magnetic run in fifty ended in another state."}}, "run_times": {"relaxation_and_ground_state": ["The learned potential PET-MAD, first guess at the structure, which DFT may not use (10 atoms): 10 s on 4 vCPUs (AMD EPYC).", "r²SCAN+rVV10 single point, 2 runs (10 atoms): 19 s (45 k-points, spin-polarised) and 20 s (144 k-points) on 4 vCPUs (AMD EPYC).", "r²SCAN+rVV10 relaxation (10 atoms, 45 k-points, 5 steps): 25 s on 4 vCPUs (AMD EPYC).", "r²SCAN+rVV10 single point with band energies, 2 runs (10 atoms, 40 k-points): 16 s (bands at 8 k-points) and 26 s (bands at 45 k-points) on 4 vCPUs (AMD EPYC).", "Together these used 7.7 vCPU-minutes."]}}